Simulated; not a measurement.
{"formula": "Sc2RhGa8", "space_group": "P4/mmm", "property": "optical response and colour of a metal", "method": {"name": "r²SCAN", "program": "dft", "known_error": "In our tests on 21 metals, its reflectance near 633 nm missed the measured one by 4 percentage points in the median, but by 19 to 28 in copper, TiN and AuAl₂, and in an earlier test by 38 in VN."}, "notes": ["The spectrum is that of independent particles, without local fields or spin–orbit coupling. The free electrons' damping isn't calculated, but taken as 0.1 eV. The transitions between bands are smeared by 0.1 eV, and their lifetimes, which would smooth peaks and dips, are left out.", "A reflectance is a flat surface's at normal incidence, and the colour is that of its mirror reflection in daylight. They and ε are means over polarisations. The film is free-standing and has that mean ε, and the sunlight is AM1.5G. The sphere is far smaller than the wavelength, and a value for a range is a mean over photon energy. The dip is the lowest clear local minimum from 390 to 750 nm, and its place is only rough.", "The lowest plasmon is taken as the first energy at which ε₁ rises through zero with an ε₂ under 2, or under 5 if that zero is sharp. The strongest peak of energy loss can lie far higher. Over 8 eV ε₁ often grazes zero, so the plasmon can be many eV wide, and another zero could have counted. Its energy hasn't been tested against measurement."], "structure": {"cell": {"a": 4.145, "c": 10.768}, "sites": [["Sc", "2g", 0, 0, 0.3133], ["Rh", "1a", 0, 0, 0], ["Ga", "2e", 0, 0.5, 0.5], ["Ga", "2h", 0.5, 0.5, 0.3076], ["Ga", "4i", 0, 0.5, 0.1295]], "relaxed_in": "r²SCAN", "starting_structure": "a calculated one from the Alexandria database"}, "values": {"unscreened_plasma_energy_of_free_electrons_eV": 5.21, "least_unscreened_plasma_energy_over_polarisations_eV": 4.12, "polarisation_of_plasmon_and_onset": "across c", "lowest_plasmon_eV": 14.76, "interband_onset_eV": null, "reflectance_percent": {"450 nm": 62, "550 nm": 62, "633 nm": 63, "650 nm": 62}, "permittivity_at_633_nm": {"ε1": -2.5, "ε2": 33}, "dip_in_reflectance": {"wavelength_nm": 740, "reflectance_percent": 59}, "interband_ε2": {"0.5 eV": 47, "0.75 eV": 36, "1 eV": 35, "1.25 eV": 38, "1.5 eV": 32, "2 eV": 32, "3 eV": 17, "5 eV": 8.3}, "plasmonic_quality_−ε1/ε2_at_633_nm": 0.07, "colour_CIELAB": {"L*": 83, "a*": 0, "b*": 0, "C*": 0}, "sunlight_absorbed_by_an_opaque_piece_percent": 36, "daylight_through_a_10_nm_film_percent": 15, "width_of_hyperbolic_range_eV": 0.0, "absorption_of_a_small_sphere_in_water_um2_per_um3": {"400 to 700 nm": 11, "700 to 1350 nm": 4.1}, "mean_interband_ε2_from_800_to_2500_nm": 37}, "ground_state": {"method": "r²SCAN", "program": "dft", "energy_above_hull_meV_per_atom": 0, "magnetic_order": "none"}, "notes_on_the_results": {"notes": ["The free electrons' plasma energy is 5.21 eV (5.7 across c and 4.1 along c). The plasmon is given for light polarised across c, where the crystal conducts best. That polarisation's ε₁ first rises through zero at 1.44 eV, but with an ε₂ of 29 that is too damped to count as a plasmon. The lowest zero that is sharp, or has little loss, is the plasmon at 14.76 eV.", "For light polarised across c, the ε₂ of the transitions between bands is already over 1 at 0.3 eV, the lowest energy that is looked at, so no onset is given. A clear window, in which it stays under 1 just above the plasmon, is looked for only where the plasmon lies under 5 eV.", "At 633 nm, by axis, ε is −4.9 + 36i across c and 2.3 + 28i along c. Depending on the polarisation, it reflects 65% across c and 58% along c, a contrast of 7 points.", "The absorption of a small sphere of it in water has no strong, clear peak between 0.5 and 5 eV, but rises to 59 μm² per μm³ by 5 eV. The sphere's plasmon needs ε₁ near −3.5 and a small ε₂.", "From 0.75 eV to 1.36 eV, ε₁ is negative for one polarisation and positive for another, and that is the widest of several such stretches. But to count as hyperbolic it has to be larger in size than ε₂ in both, and no such range is 0.05 eV wide. Within that stretch it comes nearest at 0.96 eV, where ε is −9.3 + 35i across c and 11 + 43i along c."]}, "run_times": {"this_property": ["r²SCAN single point with independent-particle optics (11 atoms, 324 k-points, 162-point k-mesh for the optics, 145 bands, k·p interpolation between the k-points): 95 s on 4 vCPUs (AMD EPYC)."]}}